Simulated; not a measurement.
{"formula": "V5Si3", "space_group": "I4/mcm", "property": "relaxed structure and ground state", "method": {"name": "r²SCANh", "program": "dft", "in_general": "The crystal is relaxed with density functional theory in a plane-wave PAW code, using r²SCANh, a hybrid of r²SCAN with a tenth of exact exchange, with spin. DFT starts from a learned potential's guess (PET-MAD or PET-OMat) where that lies near the starting structure, and from the starting structure too where the guess goes far. A few collinear magnetic orders are tried wherever a moment survives, and the relaxation keeps the starting symmetry unless such an order lowers it. All this is at 0 K, for perfectly ordered crystals, without zero-point energy, spin–orbit coupling, a Hubbard U or long-range dispersion forces. Here r²SCAN relaxes each crystal first and searches its magnetic orders. r²SCANh then relaxes it again on a coarser k-mesh, and its energy is corrected to the usual mesh by the change that r²SCAN shows between the two. That leaves an error of about 2 meV per atom in an insulator, and up to 20 in a metal. Where both functionals give a crystal no moments and a gap of over 0.15 eV, and r²SCAN shows that the coarser mesh displaces its structure, that is corrected in the same way."}, "notes": ["r²SCANh began from r²SCAN's result, and ran on a coarser k-mesh. Its energy is corrected to the usual mesh by the change that r²SCAN shows between the two, which in a metal leaves it uncertain by 5 to 20 meV per atom."], "values": {"volume_Å3_per_atom": 12.69, "density_g_per_cm3": 5.54, "band_gap_eV": 0.0, "magnetic_order": "none"}, "structure": {"cell": {"a": 9.314, "c": 4.681}, "sites": [["V", "4b", 0, 0.5, 0.25], ["V", "16k", 0.0742, 0.2252, 0], ["Si", "4a", 0, 0, 0.25], ["Si", "8h", 0.1662, 0.6662, 0]], "relaxed_in": "r²SCANh", "starting_structure": "a measured one from the Crystallography Open Database", "before_relaxation": {"space_group": "I4/mcm", "cell": {"a": 9.429, "c": 4.756}, "sites": [["V", "4b", 0, 0.5, 0.25], ["V", "16k", 0.074, 0.223, 0], ["Si", "4a", 0, 0, 0.25], ["Si", "8h", 0.17, 0.67, 0]]}}, "measured": ["Measured at an unlisted temperature: a = 9.429 Å and c = 4.756 Å (Acta Chemica Scandinavica 9, 1107, 1955; COD 1539602). The relaxed volume is 4.0% smaller. In the measured cell, the relaxed fractional coordinates put every atom within 0.06 Å of its measured place."], "notes_on_the_results": {"notes": ["Relaxed V₅Si₃: space group I4/mcm, 16 atoms in the primitive cell, 12.69 Å³ per atom, 5.54 g/cm³", "Neighbours: V1 has 10 V (2 at 2.34 and 8 at 2.90 Å) and 4 Si at 2.48 Å. V2 has 6 Si at 2.46 to 2.69 Å and 9 V at 2.64 to 3.12 Å. Si1 has 2 Si at 2.34 Å and 8 V at 2.50 Å. Si2 has 10 V (2 at 2.46, 4 at 2.48 and 4 at 2.69 Å).", "Formation energy: −0.671 eV per atom, from bcc V (space group Im-3m) and Si (space group Fd-3m).", "Magnetism: no moments. No lower state with moments came from a search in r²SCAN, or from a start with high spins in r²SCANh.", "r²SCAN had relaxed the crystal to 12.83 Å³ per atom.", "Band gap (r²SCANh): none, so it is a metal."]}, "run_times": {"this_calculation": ["r²SCAN single point, 17 runs: from 8 s (16 atoms, 45 k-points, spin-polarised) to 70 s (16 atoms, 160 k-points, spin-polarised, light settings) on 4 vCPUs, summing to 8.0 min.", "r²SCAN single point (16 atoms, 648 k-points): 10 s on 16 vCPUs (Intel Xeon).", "r²SCAN relaxation (16 atoms, 180 k-points, 6 steps): 16 s on 4 vCPUs (AMD EPYC 9R45).", "r²SCANh single point, 3 runs (16 atoms, 81 k-points): from 64 s to 6.7 min (spin-polarised) on 16 vCPUs (AMD EPYC), summing to 10 min.", "r²SCANh relaxation (16 atoms, 81 k-points, 4 steps): 7.0 min on 16 vCPUs (Intel Xeon).", "Together these used 5.2 vCPU-hours."]}}